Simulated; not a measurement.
{"material": "amorphous SiO₂/largely crystalline HfO₂ with an oxide layer of 75% La and 25% Ac", "family": "dipole layers between amorphous silica and largely crystalline hafnia", "design": {"dopant": "Ac", "codopant": "La", "share": 75}, "added_cations_1e14_per_cm2": {"Ac": 1.81, "La": 5.44}, "method": "Learned potentials made this structure. NEP89 quenched the two films, and PET-MAD relaxed them, and then, with every mass set to 25 u, melted the middle of the stack at 5000 K, held it at 3200 K for 4.5 ps, cooled it to 1400 K in 9 ps and then to 100 K, and relaxed it. r²SCAN at 500 eV (PAW, Γ point, dipole correction) then relaxed it for up to 12 steps, towards 0.12 eV/Å. Atoms tagged 0 stayed where the potentials put them, and those tagged 2 moved as one body. The undoped stacks' and crystalline oxides' values were calculated beforehand in the DFT code, with the same PAW files. A threshold shift is the vacuum step of a blank, which is the same stack with a layer of HfO₂, less this stack's.", "check_against_measurements": "This method missed its check: for six elements, differences between mean shifts were 0.32 V off, where 0.25 was allowed and predicting no change gives 0.44. That supports a large change's direction, and not its size. The other quantities are unchecked. No measured shift was compared for Ac.", "limits": "There is no silicon channel, gate metal or fixed charge, and the layer was put at the interface by hand. The potentials have no explicit long-range electrostatics. PET-MAD's energies favour large dipoles more than r²SCAN's do, so it probably exaggerates differences between layers. The slab's free faces can set its gap. The melt's height is fixed by an assumed volume for each oxide, which the added thickness mostly repeats.", "note": "This is one small glass. Its step scatters from glass to glass by 0.6 to 1.2 V, depending on the layer, so only the mean of many is a prediction. A state's shares are as the DFT code divides it among the atoms, and another division would give other shares.", "zero_of_the_shifts": "The blank only adds HfO₂ to HfO₂, which should shift nothing, yet its vacuum step lies 0.26 ± 0.05 V from that of the stack with no layer, for an unknown cause. So the zero of these shifts is unsure by about that much, and those from the blank were mostly more negative than the measured ones.", "threshold_shift_of_all_cells_V": {"mean": -0.598, "standard_error": 0.068, "cells": 128, "mean_from_the_stack_with_no_layer": -0.333}, "r2SCAN": {"vacuum_step_hafnia_less_silica_eV": -1.307, "slab_gap_eV": 3.801, "highest_filled_state_shares": {"O": 0.95, "Si": 0.02, "Hf": 0.0, "La": 0.03, "Ac": 0.0}, "lowest_empty_state_shares": {"O": 0.4, "Si": 0.0, "Hf": 0.59, "La": 0.0, "Ac": 0.0}, "threshold_shift_V": -0.286, "largest_force_left_eV_per_angstrom": 0.066, "dopants": {"Ac": {"effective_coordination_number": 7.11, "oxygen_bond_angstrom": 2.613, "share_of_its_oxygens_on_Si": 0.47, "share_of_its_oxygens_on_Hf": 0.67}, "La": {"effective_coordination_number": 4.44, "oxygen_bond_angstrom": 2.383, "share_of_its_oxygens_on_Si": 0.68, "share_of_its_oxygens_on_Hf": 0.32}}, "Si_O_Si_bridges": 38, "oxygens_on_one_Si": 20, "O_O_bonds": 0}, "structure_from_the_learned_potentials": {"cell_angstrom": [10.5, 10.5, 30.0], "elements": "O O O Si O O Si O O Si Si Si O O Si Si O Si O Si O Si Si Si O O Si O Si O O O Si Si O O Si O O Si O O Si O O O O O O O O O O Si O Si Si O O Si O O O O O O O O Si O O O O O O O Hf Hf Hf Hf Hf Hf O Hf O Hf O O O O Hf O Hf O O O Hf O O Hf O O O O O O Hf Hf O O O O Hf Hf O O O O O O O O O O Hf O O O O O Hf Hf Hf Hf O Hf O Hf O O O O O Hf La Ac O La La O O O O O O O O La O O La La Ac O", "tags": "10010000100000111011110111110010001010000100001011110011000110000111010121122221211111121222112222112211111121212121211121222121221122221212122111111111111111111111", "positions_angstrom": [[3.083, 5.735, 17.887], [1.394, 6.51, 7.639], [8.62, 4.161, 5.381], [0.417, 5.967, 11.025], [8.257, 10.079, 8.921], [5.277, 7.773, 5.853], [3.845, 8.242, 6.421], [9.301, 0.424, 6.82], [5.257, 8.543, 10.148], [4.896, 7.31, 9.132], [1.675, 0.043, 9.007], [8.517, 4.153, 8.509], [9.757, 8.275, 7.553], [2.667, 0.768, 7.97], [8.241, 0.128, 10.495], [6.917, 0.678, 15.781], [4.167, 5.236, 12.554], [6.628, 7.547, 6.707], [4.209, 6.219, 10.098], [1.655, 0.511, 16.062], [6.526, 2.533, 9.646], [9.568, 2.168, 15.044], [4.367, 3.67, 6.424], [5.612, 9.424, 11.453], [9.283, 9.838, 11.431], [8.551, 1.758, 10.937], [7.46, 3.061, 10.845], [1.943, 6.192, 11.591], [2.022, 5.938, 6.256], [6.277, 7.185, 8.274], [9.021, 0.618, 18.324], [3.202, 4.806, 6.29], [3.911, 0.792, 6.959], [8.727, 9.536, 7.471], [9.46, 3.285, 16.223], [3.847, 7.892, 8.025], [1.447, 5.576, 18.038], [3.892, 2.138, 6.001], [4.679, 3.568, 8.013], [0.535, 7.675, 8.359], [0.061, 2.708, 6.55], [6.719, 3.337, 12.207], [7.195, 4.681, 6.052], [7.486, 8.92, 6.639], [1.434, 8.998, 8.603], [0.747, 5.16, 5.539], [6.701, 0.002, 10.92], [3.81, 9.864, 6.179], [0.1, 6.99, 9.773], [6.636, 1.388, 17.266], [10.058, 4.352, 21.034], [2.772, 2.092, 12.326], [7.202, 4.192, 7.59], [10.064, 4.243, 6.201], [9.997, 6.412, 12.294], [3.57, 6.421, 11.647], [5.148, 2.332, 8.942], [7.341, 6.294, 5.991], [0.371, 0.977, 8.806], [3.401, 1.098, 11.247], [2.11, 0.316, 10.545], [2.702, 7.331, 5.667], [9.688, 4.899, 7.652], [8.979, 2.593, 8.626], [5.714, 4.137, 5.574], [0.358, 4.372, 10.74], [4.076, 2.032, 10.119], [8.157, 4.393, 10.091], [9.943, 1.676, 7.674], [7.342, 9.631, 16.094], [5.21, 1.019, 7.955], [6.229, 8.761, 12.789], [9.977, 0.902, 24.619], [2.909, 7.005, 14.985], [8.197, 5.833, 19.728], [1.228, 3.296, 22.603], [2.98, 4.713, 23.084], [1.228, 2.05, 24.19], [8.233, 7.295, 24.194], [4.17, 5.852, 16.115], [6.48, 4.714, 23.083], [1.412, 8.093, 20.423], [5.308, 7.617, 15.661], [8.073, 7.681, 20.484], [10.06, 7.834, 14.7], [10.195, 2.141, 17.958], [6.836, 1.982, 20.167], [8.239, 8.544, 22.611], [5.686, 4.37, 15.801], [1.229, 5.823, 22.803], [9.98, 9.959, 23.097], [1.231, 8.545, 22.61], [4.884, 2.648, 20.478], [1.158, 4.007, 18.468], [9.984, 8.591, 24.573], [2.979, 8.593, 24.567], [8.229, 2.048, 24.189], [2.977, 3.345, 24.559], [3.074, 4.723, 20.881], [4.634, 5.744, 19.687], [9.978, 3.344, 24.564], [4.728, 0.575, 22.8], [0.644, 6.058, 16.727], [5.97, 7.175, 20.483], [3.431, 7.356, 20.088], [9.949, 8.322, 20.764], [6.518, 8.035, 17.19], [2.339, 0.656, 19.54], [4.731, 5.827, 22.795], [0.604, 1.814, 19.792], [6.477, 3.344, 24.554], [4.744, 3.781, 18.881], [2.977, 9.961, 23.093], [7.126, 0.3, 18.989], [2.984, 6.15, 24.612], [4.314, 1.087, 19.127], [8.231, 0.571, 22.804], [0.933, 6.535, 19.245], [0.091, 1.116, 15.865], [8.093, 6.89, 16.728], [2.979, 0.905, 24.615], [6.593, 9.807, 20.911], [1.227, 0.573, 22.806], [4.726, 3.301, 22.6], [6.478, 9.962, 23.092], [6.181, 4.473, 20.931], [6.481, 6.151, 24.611], [3.728, 7.878, 12.298], [8.235, 3.295, 22.602], [8.232, 5.824, 22.8], [1.394, 3.576, 20.514], [8.14, 3.932, 20.455], [4.727, 2.05, 24.184], [4.732, 7.297, 24.19], [9.98, 6.149, 24.616], [9.98, 4.71, 23.088], [5.6, 6.262, 17.911], [1.231, 7.296, 24.195], [8.759, 3.327, 18.708], [6.482, 8.593, 24.564], [1.313, 9.442, 19.023], [4.73, 8.549, 22.608], [6.476, 0.904, 24.613], [4.838, 8.838, 20.386], [8.702, 8.249, 13.035], [10.104, 8.374, 17.069], [8.153, 1.374, 14.946], [0.411, 2.338, 11.562], [4.048, 8.997, 14.257], [2.87, 2.145, 20.848], [7.961, 8.715, 18.789], [1.855, 1.284, 17.559], [4.373, 10.473, 11.9], [10.185, 2.676, 13.673], [5.508, 9.327, 18.503], [5.527, 0.936, 15.012], [3.156, 4.279, 15.333], [4.732, 3.366, 13.472], [2.981, 9.756, 20.96], [2.848, 1.028, 15.157], [7.602, 4.758, 17.104], [1.059, 5.987, 14.364], [4.239, 2.355, 16.814], [1.572, 9.437, 16.108]]}, "structure_after_r2SCAN": {"cell_angstrom": [10.5, 10.5, 30.0], "elements": "O O O Si O O Si O O Si Si Si O O Si Si O Si O Si O Si Si Si O O Si O Si O O O Si Si O O Si O O Si O O Si O O O O O O O O O O Si O Si Si O O Si O O O O O O O O Si O O O O O O O Hf Hf Hf Hf Hf Hf O Hf O Hf O O O O Hf O Hf O O O Hf O O Hf O O O O O O Hf Hf O O O O Hf Hf O O O O O O O O O O Hf O O O O O Hf Hf Hf Hf O Hf O Hf O O O O O Hf La Ac O La La O O O O O O O O La O O La La Ac O", "tags": "10010000100000111011110111110010001010000100001011110011000110000111010121122221211111121222112222112211111121212121211121222121221122221212122111111111111111111111", "positions_angstrom": [[3.13, 5.566, 17.638], [1.394, 6.51, 7.639], [8.62, 4.161, 5.381], [0.438, 5.855, 10.9], [8.257, 10.079, 8.921], [5.277, 7.773, 5.853], [3.845, 8.242, 6.421], [9.301, 0.424, 6.82], [5.231, 8.571, 10.104], [4.896, 7.31, 9.132], [1.675, 0.043, 9.007], [8.517, 4.153, 8.509], [9.757, 8.275, 7.553], [2.667, 0.768, 7.97], [8.199, 0.098, 10.5], [6.984, 0.535, 15.502], [4.197, 5.237, 12.52], [6.628, 7.547, 6.707], [4.23, 6.189, 10.064], [1.728, 0.386, 15.796], [6.52, 2.578, 9.644], [9.63, 2.016, 14.797], [4.367, 3.67, 6.424], [5.606, 9.423, 11.418], [9.184, 9.738, 11.42], [8.549, 1.718, 10.904], [7.5, 3.051, 10.828], [1.944, 6.079, 11.523], [2.022, 5.938, 6.256], [6.277, 7.185, 8.274], [9.116, 0.461, 18.081], [3.202, 4.806, 6.29], [3.911, 0.792, 6.959], [8.727, 9.536, 7.471], [9.529, 3.114, 15.99], [3.847, 7.892, 8.025], [1.499, 5.414, 17.785], [3.892, 2.138, 6.001], [4.679, 3.568, 8.013], [0.535, 7.675, 8.359], [0.061, 2.708, 6.55], [6.816, 3.354, 12.206], [7.195, 4.681, 6.052], [7.486, 8.92, 6.639], [1.434, 8.998, 8.603], [0.747, 5.16, 5.539], [6.641, 0.051, 10.87], [3.81, 9.864, 6.179], [0.096, 6.989, 9.759], [6.736, 1.235, 16.998], [10.147, 4.203, 20.763], [2.743, 2.094, 12.257], [7.202, 4.192, 7.59], [10.064, 4.243, 6.201], [9.975, 6.147, 12.168], [3.563, 6.383, 11.597], [5.148, 2.332, 8.942], [7.341, 6.294, 5.991], [0.371, 0.977, 8.806], [3.398, 1.066, 11.236], [2.11, 0.284, 10.537], [2.702, 7.331, 5.667], [9.688, 4.899, 7.652], [8.979, 2.593, 8.626], [5.714, 4.137, 5.574], [0.443, 4.314, 10.432], [4.09, 2.002, 10.119], [8.184, 4.398, 10.088], [9.943, 1.676, 7.674], [7.392, 9.485, 15.804], [5.21, 1.019, 7.955], [6.255, 8.69, 12.682], [10.065, 0.741, 24.337], [2.905, 6.853, 14.86], [8.281, 5.707, 19.454], [1.316, 3.134, 22.321], [3.068, 4.551, 22.803], [1.316, 1.889, 23.909], [8.321, 7.133, 23.912], [4.221, 5.715, 15.878], [6.568, 4.552, 22.802], [1.507, 7.958, 20.142], [5.334, 7.479, 15.421], [8.149, 7.561, 20.195], [10.175, 7.672, 14.473], [10.265, 1.993, 17.707], [6.914, 1.82, 19.906], [8.327, 8.383, 22.33], [5.762, 4.236, 15.521], [1.317, 5.662, 22.522], [10.068, 9.798, 22.815], [1.319, 8.383, 22.329], [4.979, 2.499, 20.205], [1.211, 3.852, 18.228], [10.071, 8.43, 24.292], [3.067, 8.432, 24.285], [8.317, 1.886, 23.907], [3.065, 3.184, 24.278], [3.159, 4.567, 20.613], [4.729, 5.596, 19.414], [10.066, 3.182, 24.283], [4.816, 0.413, 22.518], [0.644, 5.837, 16.493], [6.057, 7.031, 20.215], [3.519, 7.213, 19.794], [10.034, 8.215, 20.479], [6.586, 7.882, 16.894], [2.428, 0.514, 19.263], [4.819, 5.666, 22.514], [0.69, 1.655, 19.539], [6.564, 3.183, 24.273], [4.845, 3.636, 18.618], [3.065, 9.8, 22.811], [7.212, 0.159, 18.707], [3.072, 5.989, 24.331], [4.406, 0.924, 18.872], [8.319, 0.41, 22.523], [1.007, 6.418, 18.967], [0.155, 0.938, 15.581], [8.135, 6.738, 16.391], [3.066, 0.743, 24.334], [6.688, 9.635, 20.636], [1.315, 0.411, 22.524], [4.814, 3.14, 22.319], [6.566, 9.801, 22.811], [6.265, 4.33, 20.661], [6.568, 5.99, 24.33], [3.648, 7.868, 12.18], [8.323, 3.134, 22.321], [8.319, 5.663, 22.519], [1.481, 3.409, 20.248], [8.237, 3.817, 20.171], [4.815, 1.889, 23.903], [4.82, 7.136, 23.909], [10.068, 5.988, 24.335], [10.068, 4.549, 22.807], [5.666, 6.115, 17.643], [1.319, 7.134, 23.913], [8.825, 3.177, 18.444], [6.57, 8.432, 24.283], [1.416, 9.298, 18.744], [4.818, 8.388, 22.327], [6.564, 0.743, 24.331], [4.92, 8.688, 20.09], [8.662, 8.014, 12.916], [10.209, 8.224, 16.842], [8.22, 1.232, 14.666], [0.447, 2.314, 11.353], [3.946, 8.912, 14.185], [2.963, 1.996, 20.577], [8.039, 8.554, 18.494], [1.919, 1.141, 17.293], [4.356, 10.448, 11.897], [10.245, 2.615, 13.465], [5.594, 9.177, 18.227], [5.587, 0.816, 14.761], [3.205, 4.123, 15.137], [4.777, 3.285, 13.325], [3.065, 9.606, 20.688], [2.912, 0.91, 14.886], [7.677, 4.605, 16.79], [1.098, 5.778, 14.161], [4.32, 2.202, 16.572], [1.728, 9.306, 15.835]]}, "run_times": ["melt and quench of 2 cells with the learned potential PET-MAD, 64 runs (164 atoms): 1,995 to 6,386 s each on 4 vCPUs (AMD EPYC, Intel Xeon).", "r²SCAN relaxation, 128 runs (164 atoms): 280 to 3,078 s each on 16 vCPUs (AMD EPYC, Intel Xeon).", "HSE06 single point, 4 runs (164 atoms): 790 to 1,304 s each on 16 vCPUs (AMD EPYC, Intel Xeon)."]}